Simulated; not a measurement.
{"formula": "SrRhBN", "space_group": "P4/nmm", "property": "relaxed structure and formation energy", "method": {"name": "r²SCAN", "program": "dft", "known_error": "On compounds other than oxides and halides in our tests, it missed measured formation enthalpies by 0.06 eV per atom and volumes by 1.6% on average. Its competing phases and elements may have used any of our builds. Put on one zero, their energies agreed within 0.13 meV per atom in nine of ten, but about one magnetic run in fifty ended in another state."}, "notes": ["A learned potential took the relaxation's first steps, and DFT finished it. No distortion of lower symmetry was looked for, except any that an order of spins or orbitals brings, so the crystal may be unstable against one.", "The hull is built from a list of measured and predicted phases of these elements, in the same method. Most of those were relaxed by a learned potential and then loosely by DFT, which in a few left the potential's cell as it was.", "In our tests the cohesive energies of 22 transition metals missed by 0.4 eV per atom on average, and a compound carries its elements' errors in proportion.", "The states at the Fermi level are averaged over about 0.1 eV.", "The formation energy is relative to fcc Sr (ferromagnetic in r²SCAN, unlike the real metal; the moments lower that metal by about 8 meV per Sr atom), fcc Rh, α-rhombohedral B and N₂ molecules.", "Our list of phases has no other structure of this formula, so none was compared."], "structure": {"origin_choice": 2, "cell": {"a": 3.782, "c": 7.959}, "sites": [["Sr", "2c", 0.25, 0.25, 0.3368], ["Rh", "2a", 0.75, 0.25, 0], ["B", "2c", 0.25, 0.25, 0.841], ["N", "2c", 0.25, 0.25, 0.6678]], "relaxed_in": "r²SCAN", "before_relaxation": {"source": "a calculated one from the Alexandria database", "space_group": "P4/nmm", "origin_choice": 2, "cell": {"a": 3.812, "c": 8.013}, "sites": [["Sr", "2c", 0.25, 0.25, 0.336], ["Rh", "2a", 0.75, 0.25, 0], ["B", "2c", 0.25, 0.25, 0.8396], ["N", "2c", 0.25, 0.25, 0.667]]}}, "values": {"formation_energy_eV_per_atom": -0.925, "energy_above_hull_meV_per_atom": 28, "cohesive_energy_eV_per_atom": 5.48, "band_gap_eV": 0.0, "states_at_fermi_level_per_eV_per_atom": 0.28, "unenhanced_sommerfeld_coefficient_mJ_per_K2_per_mol_of_atoms": 0.65, "density_g_per_cm3": 6.28, "volume_Å3_per_atom": 14.23, "magnetic_order": "none", "dimensions_of_bonding": 3, "is_polar": false, "nearest_neighbours_Å": {"B–N": 1.38, "Rh–B": 2.28, "Sr–N": 2.63}, "neighbours": {"Sr": "5 N (1 at 2.63 and 4 at 2.67 Å) [SrN₅ square pyramid]", "Rh": "4 B at 2.28 Å and 4 Rh at 2.67 Å [RhB₄ tetrahedron]", "B": "1 N at 1.38 Å and 4 Rh at 2.28 Å", "N": "1 B at 1.38 Å and 5 Sr (1 at 2.63 and 4 at 2.67 Å)"}, "shortest_distances_of_other_pairs_Å": {"Sr–Rh": 3.28, "Sr–Sr": 3.73}, "lowest_mixture_of_other_formulas": [{"formula": "Sr3B2N4", "space_group": "P2_12_12_1", "share_of_atoms": 0.562, "formation_energy_eV_per_atom": -1.288, "structure_is_from": "OQMD"}, {"formula": "SrRh3B2", "space_group": "P6/mmm", "share_of_atoms": 0.375, "formation_energy_eV_per_atom": -0.608, "structure_is_by_analogy": true}, {"formula": "Rh", "share_of_atoms": 0.062}], "energy_above_that_mixture_meV_per_atom": 28}, "notes_on_the_results": {"notes": ["Through its 5 N, Sr shares edges with 8 Sr, and corners with 4 Sr (Sr–N–Sr 178°). That count leaves out Rh and B.", "No lower state came from starting with parallel or opposed spins. The first, coarse run had moments, which died in the relaxation.", "Its electrons could fill whole bands, but these overlap the next by at least 1.92 eV."]}, "run_times": {"relaxation_and_ground_state": ["The learned potential PET-MAD, first guess at the structure, which DFT may not use (8 atoms): 11 s on 4 vCPUs (AMD EPYC).", "r²SCAN single point, 9 runs: from 7 s (8 atoms, 72 k-points, spin-polarised) to 21 s (16 atoms, 196 k-points, spin-polarised, light settings) on 4 vCPUs (AMD EPYC), summing to 1.7 min.", "r²SCAN single point, 2 runs (16 atoms, spin-polarised, light settings): 7 s (192 k-points) and 9 s (147 k-points) on 16 vCPUs (AMD EPYC).", "r²SCAN relaxation, 3 runs (8 atoms): from 9 s (810 k-points, 4 steps) to 14 s (384 k-points, spin-polarised, 6 steps) on 16 vCPUs (AMD EPYC), summing to 35 s.", "r²SCAN single point with band energies (8 atoms, 384 k-points, bands at 175 k-points): 11 s on 4 vCPUs (AMD EPYC).", "Together these used 22 vCPU-minutes."]}}